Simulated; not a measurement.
{"formula": "Ba12Cu6Al", "space_group": "Im-3", "property": "electric field gradients and quadrupole couplings", "method": {"name": "r²SCAN", "program": "dft", "known_error": "These runs use the DFT code's usual PAW data, as the ground state did."}, "notes": ["The gradients are for atoms at rest. Vzz is the tensor's principal value of largest size. A coupling is the size of eQVzz/h, for the isotope's tabulated quadrupole moment Q (Stone, IAEA, INDC(NDS)-0833, 2021).", "The gradients are those of the magnetic state, whose order, uneven filling of the orbitals or slight distortion can give a site a gradient or an asymmetry that the structure's symmetry forbids. Where it makes a site's atoms differ, the largest is given. An NQR line leaves out the hyperfine field of that order, which would split it."], "caution": "Some of these results are doubtful; see the notes after them.", "structure": {"cell": {"a": 11.453}, "sites": [["Ba", "24g", 0, 0.182, 0.3027], ["Cu", "12e", 0.1061, 0, 0.5], ["Al", "2a", 0, 0, 0]], "relaxed_in": "r²SCAN", "starting_structure": "a guess, made by putting other elements into a known structure and scaling its cell"}, "values": {"sites": {"Ba": {"Vzz_1e21_V_per_m2": 5.16, "asymmetry": 0.9, "isotope": "137Ba", "quadrupole_coupling_size_MHz": 29.4, "highest_NQR_line_MHz": 16.6}, "Cu": {"Vzz_1e21_V_per_m2": 3.77, "asymmetry": 0.03, "Vzz_axis": "along ⟨100⟩", "isotope": "63Cu", "quadrupole_coupling_size_MHz": 20.0, "highest_NQR_line_MHz": 10.0}, "Al": {"Vzz_1e21_V_per_m2": 0.0}}}, "ground_state": {"method": "r²SCAN", "program": "dft", "energy_above_hull_meV_per_atom": null, "magnetic_order": "ferromagnetic"}, "notes_on_the_results": {"notes": ["Among the atoms of Cu, Vzz lies along 3 different directions.", "At Ba, a coarser mesh of k-points may change the gradient by up to a quarter, or by 0.04 × 10²¹ V/m² where it is small.", "Where the asymmetry is near 1, Vzz's sign and axis say little.", "The remaining notes are on the crystal's structure and ground state.", "DFT often gives a metal weak moments that the real one lacks, so this one's may not be real.", "We don't give the energy above the hull, which is in doubt."]}, "run_times": {"this_property": ["r²SCAN single point with electric field gradients (19 atoms, 256 k-points, spin-polarised): 59 s on 16 vCPUs (Intel Xeon).", "r²SCAN single point with electric field gradients on a coarser k-mesh as a check (19 atoms, 5×5×5 k-mesh, spin-polarised): 6.8 min on 4 vCPUs (Intel Xeon).", "Together these used 43 vCPU-minutes."]}}